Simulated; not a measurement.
{"material": "amorphous Ge₃₄Sb₃₄Te₃₂", "family": "selector and phase-change alloys", "design": {"base": "Ge", "second": "Te", "second_percent": 32, "third": "Sb", "third_percent": 34, "fourth": null, "fourth_percent": 0}, "nominal_atomic_percent": {"Ge": 34.0, "Sb": 34.0, "Te": 32.0}, "method": "One cell of this glass, which learned potentials quenched from the melt and DFT then relaxed. One cell's values scatter about the glass's. The melts were cooled under a load, which was chosen to bring six trial glasses near their measured densities. So fast a quench leaves more disorder than a real glass has, and the composition may really crystallise or unmix. VASP then calculated the cells in r²SCAN+rVV10 at one k-point, without spin. A cell counts as relaxed if no force is over 0.15 eV/Å. A learned potential proposes how the ions follow a strain or a field, and directions in which it slides are pinned. That can leave one cell's modulus a fifth too high. The moduli are Voigt's averages, an upper bound. Neighbours are counted within 0.4 Å of the sum of their covalent radii but not across four-membered rings, and their means are over the atoms. The mean bond length averages each kind of bond's median. The formation energy is from the elements' crystals and molecules, whose runs had their own cutoff and k-meshes, with no correction. The electrons' responses are plain r²SCAN's. The spectrum is of independent electrons on a finer mesh, with the empty bands raised by HSE06's shift. Tauc's line is fitted where α is 100,000 to 400,000 per cm. The index is at 1550 nm, from that spectrum alone. The index leaves out the defects' absorption, below the Tauc gap or under 0.25 eV in r²SCAN. A nearly gapless cell's index can be a fifth from the others'.", "check_against_measurements": {"summary": "Against measurements on chalcogenide films and glasses, this method's mean error, and its root-mean-square error in a change, were: density 3% low and 4% (32 cases, and 1 with no value); Young's modulus 14% low and 20% (32 cases); index 7% high and 11% (18 cases); dielectric constant κ 4% high and 24% (8 cases, and 2 with no value); Tauc gap 22% low and 29% (27 cases). Over amorphous materials of all sorts, they were 1% high and 2% for 50 bond lengths, and 1% high and 13% for 53 coordination numbers. Between like materials the Tauc gap did no better than predicting no change. There were too few cases to judge dielectric constant κ. No formation energy or thermal conductivity was compared.", "properties": {"density": {"bar": "met", "least_change_taken_as_resolved": "10%"}, "Young's modulus": {"bar": "missed, with an error in a change of 20%, against a bar of 13% and 44% for predicting no change", "least_change_taken_as_resolved": "22%"}, "refractive index": {"bar": "missed, with an error in a change of 11%, against a bar of 3.5% and 22% for predicting no change", "least_change_taken_as_resolved": "13%"}, "mean bond length": {"bar": "missed, with an error in a change of 2.7% among films, against a bar of 2% and 22% for predicting no change", "least_change_taken_as_resolved": "4%"}, "mean coordination number": {"bar": "missed, with an error in a change of 13% (15% among films), against a bar of 10% and 69% for predicting no change", "least_change_taken_as_resolved": "17%"}}, "failed": {"Tauc gap, between like materials": "an error in a change of 29%, against a bar of 9% and 24% for predicting no change"}}, "atoms_in_the_cell": {"Ge": 34, "Sb": 34, "Te": 32}, "density_g_per_cm3": 5.828, "youngs_modulus_gpa": 38.489, "mean_coordination": 3.18, "mean_bond_length_angstrom": 2.736, "formation_energy_ev_per_atom": 0.075, "bulk_modulus_gpa": 25.716, "shear_modulus_gpa": 15.389, "failures": [], "structure_from_the_learned_potential": {"cubic_cell_side_angstrom": 14.477, "positions_angstrom": {"Ge": [[3.658, 6.766, 5.479], [0.078, 11.394, 4.88], [12.375, 0.566, 11.79], [1.691, 7.524, 1.415], [12.012, 4.183, 12.755], [4.574, 12.374, 10.469], [1.492, 10.795, 13.054], [5.848, 10.479, 11.435], [2.96, 13.4, 12.189], [6.951, 1.378, 2.163], [5.311, 8.998, 7.749], [11.022, 12.822, 5.092], [13.67, 11.57, 12.256], [12.462, 1.777, 1.445], [11.002, 11.284, 7.137], [9.234, 0.426, 2.013], [13.663, 6.031, 10.034], [8.002, 0.509, 5.803], [13.696, 14.14, 2.303], [1.014, 8.422, 7.487], [8.918, 13.552, 4.029], [11.756, 9.76, 2.733], [12.669, 12.049, 3.405], [8.374, 12.186, 9.559], [0.514, 7.297, 3.591], [11.77, 4.506, 10.312], [8.872, 8.334, 0.076], [13.571, 7.803, 11.708], [0.664, 2.089, 10.458], [12.518, 7.466, 3.52], [1.065, 9.135, 5.12], [3.73, 0.797, 8.558], [13.517, 6.988, 7.814], [4.183, 7.077, 1.344]], "Sb": [[1.452, 4.668, 10.258], [0.893, 5.36, 14.451], [10.376, 7.166, 5.207], [3.24, 7.091, 8.052], [0.855, 10.509, 9.168], [10.636, 2.298, 3.421], [1.149, 13.626, 0.482], [6.057, 13.268, 6.492], [4.817, 14.21, 2.464], [6.811, 2.571, 4.57], [11.565, 5.472, 2.018], [6.035, 5.892, 4.738], [11.883, 0.846, 5.591], [9.81, 1.4, 7.581], [2.27, 12.847, 4.658], [7.973, 4.968, 13.388], [1.81, 5.097, 4.375], [13.988, 3.96, 2.179], [10.122, 3.019, 14.219], [9.662, 5.608, 9.005], [0.963, 0.876, 4.021], [7.1, 10.291, 0.644], [11.071, 8.03, 7.856], [9.399, 13.314, 14.24], [6.414, 1.202, 12.463], [5.446, 5.226, 9.85], [6.17, 8.213, 2.764], [9.453, 0.957, 12.305], [12.766, 6.47, 13.935], [3.763, 4.803, 12.168], [2.832, 11.823, 2.005], [1.942, 4.065, 7.453], [4.663, 9.808, 13.69], [5.266, 6.959, 13.394]], "Te": [[14.388, 13.552, 10.697], [1.631, 8.416, 11.825], [3.629, 9.329, 4.649], [10.753, 13.075, 9.205], [12.517, 2.228, 9.382], [6.512, 14.055, 9.618], [3.816, 4.678, 2.282], [9.601, 4.1, 6.63], [7.261, 7.183, 6.85], [13.979, 2.383, 13.047], [2.356, 1.482, 1.544], [4.9, 3.194, 7.9], [13.798, 12.11, 7.279], [9.548, 9.657, 4.143], [12.229, 9.872, 10.816], [3.397, 11.552, 8.251], [1.207, 1.286, 7.637], [9.514, 7.144, 12.29], [5.22, 13.314, 13.862], [6.63, 12.142, 3.8], [13.676, 4.819, 6.421], [11.133, 9.653, 0.222], [7.841, 11.029, 7.29], [8.336, 11.135, 11.95], [6.417, 8.345, 10.114], [3.399, 1.473, 11.249], [8.266, 6.431, 1.838], [4.355, 1.235, 4.995], [5.978, 2.893, 0.27], [0.656, 9.955, 1.028], [12.259, 13.061, 14.024], [7.612, 3.598, 10.808]]}}, "structure_relaxed_by_dft": {"cubic_cell_side_angstrom": 14.497, "positions_angstrom": {"Ge": [[3.605, 6.807, 5.392], [0.063, 11.465, 4.875], [12.419, 0.483, 11.795], [1.71, 7.514, 1.464], [11.982, 4.109, 12.761], [4.519, 12.39, 10.548], [1.524, 10.799, 13.02], [5.91, 10.565, 11.517], [3.101, 13.433, 12.501], [6.952, 1.453, 2.139], [5.422, 8.96, 7.702], [11.021, 12.897, 5.067], [13.668, 11.561, 12.317], [12.369, 1.689, 1.328], [11.043, 11.298, 7.048], [9.268, 0.509, 2.015], [13.638, 6.059, 10.009], [7.992, 0.494, 5.774], [13.691, 14.197, 2.293], [0.985, 8.495, 7.459], [8.923, 13.582, 3.978], [11.757, 9.852, 2.73], [12.692, 12.129, 3.393], [8.431, 12.257, 9.532], [0.488, 7.376, 3.619], [11.753, 4.498, 10.322], [8.988, 8.257, 0.111], [13.612, 7.825, 11.71], [0.564, 2.051, 10.426], [12.538, 7.569, 3.486], [1.097, 9.22, 5.092], [3.771, 0.96, 8.907], [13.489, 7.07, 7.794], [4.194, 7.023, 1.407]], "Sb": [[1.349, 4.64, 10.3], [1.013, 5.255, 0.051], [10.406, 7.2, 5.2], [3.226, 7.12, 8.004], [0.789, 10.568, 9.164], [10.644, 2.376, 3.431], [1.035, 13.597, 0.421], [6.014, 13.272, 6.467], [4.876, 14.169, 2.372], [6.812, 2.611, 4.571], [11.685, 5.542, 1.931], [6.0, 5.76, 4.767], [11.875, 0.891, 5.603], [9.796, 1.29, 7.597], [2.3, 12.863, 4.599], [7.988, 5.022, 13.376], [1.626, 5.106, 4.398], [14.006, 3.863, 2.195], [10.031, 3.047, 14.265], [9.627, 5.617, 8.96], [1.018, 0.877, 3.962], [7.175, 10.15, 0.751], [10.978, 8.054, 7.878], [9.197, 13.433, 14.315], [6.434, 1.292, 12.385], [5.468, 5.35, 9.841], [6.262, 8.129, 2.814], [9.428, 0.981, 12.356], [12.916, 6.343, 13.894], [3.669, 4.943, 12.126], [2.791, 11.812, 1.971], [2.004, 4.255, 7.499], [4.746, 9.831, 13.797], [5.216, 6.995, 13.428]], "Te": [[14.486, 13.505, 10.737], [1.648, 8.441, 11.742], [3.667, 9.426, 4.577], [10.907, 12.951, 9.277], [12.523, 2.208, 9.349], [6.416, 14.03, 9.484], [3.733, 4.621, 2.328], [9.616, 3.978, 6.641], [7.293, 7.011, 6.932], [13.96, 2.345, 13.089], [2.356, 1.43, 1.435], [4.888, 3.279, 7.976], [13.848, 12.273, 7.263], [9.541, 9.694, 4.171], [12.224, 9.85, 10.848], [3.429, 11.369, 8.354], [1.359, 1.294, 7.763], [9.65, 7.146, 12.3], [5.546, 13.341, 13.981], [6.663, 12.119, 3.734], [13.667, 4.856, 6.449], [11.157, 9.715, 0.208], [7.95, 11.002, 7.284], [8.447, 11.198, 11.904], [6.486, 8.446, 10.142], [3.255, 1.53, 11.593], [8.313, 6.317, 1.892], [4.396, 1.178, 5.079], [5.954, 2.958, 0.221], [0.645, 9.896, 0.931], [12.107, 13.019, 13.97], [7.589, 3.649, 10.822]]}}, "run_times": ["melt and quench on a learned NEP in LAMMPS, and an anneal on PET-MAD-S 1.6, 6 runs (100 atoms): 823 to 942 s each on 4 vCPUs (AMD EPYC).", "r²SCAN+rVV10 relaxation in VASP, 6 runs (100 atoms): 322 to 1,035 s each on 16 vCPUs (AMD EPYC, Intel Xeon).", "r²SCAN response to a field in VASP, with no result, 3 runs: 78 to 6,560 s each on 16 vCPUs (AMD EPYC, Intel Xeon).", "r²SCAN+rVV10 elastic constants in VASP, 6 runs (100 atoms): 660 to 1,305 s each on 16 vCPUs (AMD EPYC).", "HSE06 levels in VASP, 4 runs (100 atoms): 172 to 304 s each on 16 vCPUs (AMD EPYC, Intel Xeon).", "r²SCAN optical spectrum in VASP, 4 runs (100 atoms): 335 to 764 s each on 16 vCPUs (AMD EPYC, Intel Xeon).", "r²SCAN response to a field in VASP (100 atoms): 4,045 s on 16 vCPUs (AMD EPYC).", "r²SCAN+rVV10 force constants in VASP (100 atoms): 574 s on 16 vCPUs (AMD EPYC)."]}